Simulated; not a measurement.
{"material": "amorphous Si₆₄N₃₆ at 2.818 g/cm³", "nominal_atomic_percent": {"N": 36.0, "Si": 64.0}, "how_its_cells_were_made": "Learned potentials (NEPs) cooled 6 melts of about 100 atoms (starting temperature 3100 to 3600 K) at 5.4 to 24 K/ps, at the stated density. Of several coolings of each, the amorphous one of lowest energy was annealed by the learned potential PET-MAD. The amorphous ones were 6 from NEP89. VASP, in r²SCAN+rVV10 without spin, then relaxed each glass's atoms at 0 K. Springs hindered gas molecules from forming while it was hot. The density is an input. So fast a quench leaves far more dangling bonds than a real film has, and the composition may really crystallise or unmix.", "cell": "Number 4 of 6. One cell's values scatter about the glass's.", "atoms_in_the_cell": {"N": 36, "Si": 64}, "structure": {"method": "A learned potential's quench, last relaxed in r²SCAN+rVV10 by our DFT code.", "cubic_cell_side_angstrom": 11.069, "positions_angstrom": {"N": [[4.48, 8.47, 4.94], [9.83, 0.92, 6.46], [3.37, 7.61, 7.28], [9.92, 7.42, 5.05], [0.46, 7.29, 7.46], [1.45, 1.04, 5.81], [3.4, 2.89, 6.53], [3.2, 1.71, 3.84], [7.14, 7.67, 4.93], [8.5, 3.11, 7.5], [2.77, 5.11, 2.87], [7.65, 1.83, 5.01], [10.15, 5.04, 8.66], [0.28, 9.73, 5.64], [3.48, 7.92, 2.44], [9.24, 6.74, 1.88], [0.32, 2.96, 7.41], [5.7, 9.3, 7.25], [1.32, 3.53, 4.8], [9.34, 10.7, 4.05], [3.04, 10.18, 6.72], [1.15, 6.83, 1.24], [9.99, 2.46, 9.81], [9.01, 9.59, 1.59], [8.42, 5.27, 4.15], [1.83, 7.61, 4.98], [2.51, 10.08, 4.02], [2.03, 7.68, 9.67], [2.14, 5.25, 6.73], [10.52, 5.11, 6.08], [6.58, 10.38, 4.77], [8.57, 9.52, 6.45], [7.17, 0.6, 7.35], [8.59, 6.82, 7.22], [0.06, 5.62, 3.4], [0.03, 8.56, 3.03]], "Si": [[4.19, 8.9, 6.55], [10.03, 3.41, 0.22], [3.67, 7.5, 8.99], [8.23, 5.4, 2.42], [5.09, 0.65, 1.67], [2.42, 2.3, 5.21], [6.74, 5.54, 9.69], [9.67, 7.79, 10.05], [10.0, 3.38, 8.35], [6.36, 7.85, 0.23], [3.49, 0.2, 8.01], [4.48, 5.31, 9.1], [6.19, 10.23, 10.68], [2.88, 0.27, 2.9], [1.94, 1.38, 9.34], [8.07, 3.33, 1.38], [8.33, 1.69, 6.58], [9.41, 0.77, 9.82], [4.8, 1.89, 7.07], [6.95, 10.21, 6.49], [3.74, 10.45, 10.15], [0.26, 8.3, 4.72], [5.9, 8.63, 8.89], [5.72, 2.53, 9.35], [0.57, 8.35, 8.85], [6.88, 5.99, 4.59], [9.96, 5.75, 4.64], [10.91, 6.97, 2.32], [4.7, 2.36, 3.21], [7.84, 7.31, 8.73], [8.53, 7.91, 5.9], [5.86, 4.65, 6.07], [1.45, 6.36, 10.67], [3.36, 5.03, 11.02], [1.45, 10.63, 10.77], [6.16, 3.97, 0.25], [7.75, 0.39, 3.99], [3.69, 4.54, 6.99], [4.16, 1.59, 10.87], [8.38, 10.81, 0.52], [4.29, 4.4, 2.12], [10.39, 5.55, 10.28], [0.71, 2.77, 1.61], [5.24, 8.11, 2.18], [2.31, 2.97, 11.02], [6.02, 8.81, 4.25], [5.96, 5.94, 2.48], [7.35, 1.21, 1.93], [1.83, 10.5, 5.55], [10.18, 6.17, 7.38], [0.83, 4.18, 6.29], [7.09, 4.03, 7.95], [10.23, 10.03, 2.7], [1.95, 6.94, 6.6], [9.81, 10.47, 5.68], [0.13, 10.66, 8.82], [6.04, 2.52, 5.12], [7.18, 0.69, 9.1], [0.8, 0.45, 1.76], [0.33, 1.28, 7.07], [1.27, 4.36, 3.29], [3.04, 8.45, 4.02], [8.58, 8.05, 0.95], [2.73, 6.49, 1.83]]}}, "density": {"method": "It's an input.", "g_per_cm3": 2.82}, "pressure": {"method": "The static pressure at that density, in r²SCAN+rVV10 by our DFT code.", "known_error": "It was within 1.5 GPa of VASP's in 19 films. It depends on the quench, and isn't a prediction of a deposited film's stress.", "gpa": 5.8}, "thermal_conductivity": {"method": "Calculated by the harmonic theory of Allen and Feldman, in r²SCAN+rVV10 without spin, by our plane-wave PAW DFT code. That relaxed the cell's atoms again at its volume, to 0.003 eV/Å, and found its force constants by perturbation theory, at 500 eV and the k-point (¼, ¼, ¼). They were interpolated to 4×4×4 wavevectors. The long-ranged forces of the Born charges are left out in this cell, and the levels there are smeared by 0.05 eV. A mode's diffusivity sums its couplings to the others by the heat flux, and we gave that sum's delta function a Gaussian's standard deviation of 1.4 meV, which is four spacings of the lower half of the modes. The modes have Bose–Einstein statistics, and the structure is frozen at every temperature. Anharmonicity, the long free paths of sound waves, any electrons' heat and a film's interfaces are left out.", "known_error": "It failed its check, and can read far too low. For 17 films of silicon nitride, silicon and carbon at room temperature, it gave a median 0.7 of the measured value, and 0.4 to 1.0 for eight in ten. It told them apart no better than one constant does. Hydrogenated silicon came out at a third of the measured value, and a bulk diamond-like carbon at under a tenth. Three carbon films read 0.8 to 1.5 at room temperature, and 0.4 to 0.9 at 100 K.", "cautions": ["Some of these results are doubtful; see the notes after them."], "at_300_k_w_per_m_k": 0.947, "along_x_y_and_z_at_300_k_w_per_m_k": [1.05, 0.998, 0.797], "by_temperature_w_per_m_k": {"100 K": 0.439, "150 K": 0.648, "200 K": 0.789, "250 K": 0.883, "300 K": 0.947, "400 K": 1.03, "500 K": 1.07, "600 K": 1.1}, "notes_on_the_results": {"cautions": ["In this cell, halving or doubling the Gaussian changes the value at 100 K by 13%.", "Its response to a field was very uneven, or off by over 10% by the program's estimate, so it was run again without the field."]}}, "run_times": ["r²SCAN+rVV10 relaxation, perturbation theory with a field and Allen–Feldman sums in our DFT code (100 atoms): 686 s on 16 vCPUs (AMD EPYC).", "r²SCAN+rVV10 relaxation, perturbation theory and Allen–Feldman sums in our DFT code (100 atoms): 519 s on 16 vCPUs (AMD EPYC)."]}